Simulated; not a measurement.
{"material": "amorphous PrYO₃ on Ge", "family": "amorphous insulators on silicon, germanium and other cubic channels", "design": {"channel": "Ge", "host": "Y", "guest": "Pr", "share": 0.5, "nitrogen": 0}, "what": "one cell of amorphous PrYO₃", "formula": "Pr19Y19O57", "method": "Quenched from the melt with the learned potential PET-MAD, which also gave the vibrations, and relaxed with its cell in r²SCAN (our DFT code). The gap with vibrations is from one snapshot, so its difference from the gap at rest is noisy. A gap is at Γ. It passes over one filled level for every 20 anions, and up to as many empty ones that are spread over fewer than ten atoms. The optical permittivity is from r²SCAN in VASP.", "check_against_measurements": {"summary": "This method failed its check, against internal photoemission from one group on 12 channels and photoemission from seven groups on silicon. Between channels, a change in the insulator's conduction edge over the channel's valence edge was 0.68 eV off (root mean square), where 0.5 was allowed and predicting no change gives 0.70. A change of insulator was 0.69 eV off for electrons, against 0.64, and 0.87 for holes, against 0.92. Without silica, both were about twice as far off as predicting no change. Against internal photoemission, the conduction edges of insulators other than silica lay 0.5 eV too low on silicon, on average, and 0.5 eV too high on germanium. Barriers for holes were 0.7 eV too high on average, and Al₂O₃'s and HfO₂'s on silicon 0.9 to 2.3 eV too high. Nine of the alloy channels weren't compared, SiGe among them. The channel's gap, which the barrier for electrons subtracts, is unchecked, as are the density, the permittivity and the bonds.", "properties": {}}, "known_limit": "Where our DFT code holds a lanthanide's 4f shell in the core, it uses pslibrary's PAW files with an added f projector. That projector was set by agreement with VASP, so a repeat in VASP isn't wholly independent.", "caveats": ["The learned potential treated Pr as La. DFT has Pr with its 4f shell in the core, so the edges leave out any 4f levels.", "By our own rule, a cell is partly crystallised if its cations' strongest Bragg peak is over half a perfect crystal's. Glassy ones have 0.15 to 0.4 of it, and some lie between.", "The hybrid's gaps of these glasses can miss those of real films by about 2 eV either way. Silica's is 9.9 eV against a measured 8.9 (Afanas'ev and Stesmans, 2000)."], "quench_ps": 13.8, "partly_crystallised": false, "density_g_cm3": 5.7, "optical_permittivity_zz": 3.973, "gap_ev": {"r2scan": 3.945, "hse06": 4.904, "dielectric_dependent_pbe0": 5.652, "dielectric_dependent_pbe0_with_vibrations": 5.499}, "cations": {"Pr": {"anions_around": 6.368, "median_bond_angstrom": 2.44}, "Y": {"anions_around": 5.947, "median_bond_angstrom": 2.287}}, "largest_force_left_ev_angstrom": 0.035, "structure_from_learned_potential": {"lattice_angstrom": [[11.7, 0.0, 0.0], [0.0, 11.7, 0.0], [0.0, 0.0, 11.7]], "sites_fractional": [["O", 0.4311, 0.8376, 0.4818], ["Pr", 0.26, 0.8864, 0.3789], ["O", 0.86, 0.0717, 0.5086], ["O", 0.1251, 0.2704, 0.2503], ["Pr", 0.1984, 0.4313, 0.1493], ["O", 0.6259, 0.3207, 0.6403], ["O", 0.3995, 0.3779, 0.754], ["O", 0.6213, 0.0382, 0.5265], ["O", 0.7218, 0.9456, 0.2683], ["O", 0.7891, 0.9778, 0.0246], ["O", 0.5994, 0.774, 0.9824], ["O", 0.7968, 0.8932, 0.8111], ["O", 0.9432, 0.7636, 0.024], ["Y", 0.7527, 0.9869, 0.6512], ["Pr", 0.9588, 0.571, 0.954], ["Pr", 0.5201, 0.6771, 0.4393], ["O", 0.3476, 0.0952, 0.9577], ["Y", 0.7672, 0.4618, 0.2156], ["O", 0.3636, 0.0522, 0.4339], ["O", 0.6168, 0.0734, 0.7716], ["Y", 0.0317, 0.8013, 0.6138], ["Pr", 0.2481, 0.2986, 0.6424], ["Pr", 0.7493, 0.71, 0.7464], ["Y", 0.0666, 0.3081, 0.9018], ["O", 0.9229, 0.4135, 0.8289], ["Y", 0.5097, 0.2227, 0.7548], ["O", 0.9568, 0.6609, 0.7304], ["O", 0.6597, 0.6294, 0.584], ["O", 0.0494, 0.9585, 0.7104], ["O", 0.2454, 0.0314, 0.2191], ["Y", 0.2967, 0.4911, 0.8809], ["Pr", 0.7749, 0.3007, 0.7919], ["O", 0.0218, 0.4239, 0.059], ["Y", 0.229, 0.0347, 0.821], ["O", 0.1294, 0.5142, 0.3178], ["O", 0.4349, 0.8472, 0.2422], ["Y", 0.8868, 0.9391, 0.3758], ["Y", 0.2671, 0.1918, 0.3558], ["O", 0.9466, 0.1757, 0.9834], ["O", 0.1055, 0.9833, 0.9652], ["O", 0.3419, 0.3415, 0.4467], ["O", 0.837, 0.8208, 0.5603], ["Y", 0.4404, 0.7725, 0.8534], ["Y", 0.0041, 0.1314, 0.6211], ["O", 0.8565, 0.1202, 0.7468], ["O", 0.3701, 0.2848, 0.2135], ["Y", 0.0567, 0.6838, 0.3506], ["Pr", 0.5445, 0.0058, 0.3498], ["Y", 0.5407, 0.4973, 0.6843], ["O", 0.6182, 0.3877, 0.1474], ["O", 0.3218, 0.8838, 0.7594], ["Y", 0.3856, 0.9774, 0.1006], ["O", 0.146, 0.4415, 0.7812], ["Pr", 0.7513, 0.1173, 0.1566], ["Y", 0.7965, 0.6587, 0.454], ["O", 0.4535, 0.5937, 0.8282], ["Pr", 0.134, 0.7999, 0.0394], ["O", 0.1282, 0.1948, 0.4919], ["Pr", 0.5997, 0.5152, 0.9787], ["Pr", 0.4984, 0.3787, 0.3209], ["O", 0.2425, 0.3292, 0.9794], ["O", 0.9283, 0.0593, 0.2376], ["Pr", 0.3747, 0.6781, 0.1528], ["O", 0.1198, 0.187, 0.7644], ["Pr", 0.7757, 0.7883, 0.1226], ["Y", 0.9312, 0.008, 0.8849], ["Pr", 0.4504, 0.9657, 0.6288], ["Pr", 0.438, 0.2571, 0.0336], ["Pr", 0.7366, 0.231, 0.4818], ["O", 0.136, 0.4342, 0.5491], ["O", 0.5565, 0.0617, 0.083], ["O", 0.0542, 0.8759, 0.4318], ["O", 0.5939, 0.309, 0.9049], ["Pr", 0.0763, 0.1173, 0.1328], ["O", 0.9075, 0.3158, 0.594], ["O", 0.426, 0.5598, 0.5543], ["Y", 0.6416, 0.9524, 0.9128], ["O", 0.8785, 0.7499, 0.3041], ["O", 0.1712, 0.6971, 0.5003], ["O", 0.6097, 0.1971, 0.3309], ["O", 0.3405, 0.8222, 0.0095], ["Pr", 0.0176, 0.3557, 0.4038], ["O", 0.1919, 0.7523, 0.2278], ["O", 0.6942, 0.5222, 0.8058], ["O", 0.3563, 0.1301, 0.7011], ["O", 0.8306, 0.3264, 0.3274], ["Y", 0.2645, 0.5323, 0.4607], ["O", 0.18, 0.61, 0.9939], ["O", 0.4053, 0.4985, 0.0492], ["Y", 0.9983, 0.4854, 0.662], ["O", 0.6749, 0.5701, 0.333], ["O", 0.7812, 0.5789, 0.0677], ["O", 0.3949, 0.5659, 0.3146], ["O", 0.9447, 0.5658, 0.4769], ["O", 0.5772, 0.8417, 0.7447]]}, "structure_after_r2scan": {"lattice_angstrom": [[11.587, 0.264, 0.651], [0.264, 11.486, 0.113], [0.651, 0.113, 11.598]], "sites_fractional": [["O", 0.4469, 0.833, 0.4581], ["Pr", 0.2668, 0.8779, 0.3821], ["O", 0.8587, 0.0725, 0.5295], ["O", 0.1164, 0.2713, 0.2543], ["Pr", 0.1935, 0.4308, 0.142], ["O", 0.6419, 0.3233, 0.6248], ["O", 0.3951, 0.3695, 0.7369], ["O", 0.6059, 0.0826, 0.5809], ["O", 0.7093, 0.8519, 0.3488], ["O", 0.7621, 0.9654, 0.0541], ["O", 0.5583, 0.7461, 0.9848], ["O", 0.7835, 0.8849, 0.8319], ["O", 0.9491, 0.7882, 0.0007], ["Y", 0.7411, 0.9995, 0.6825], ["Pr", 0.9801, 0.5916, 0.9352], ["Pr", 0.542, 0.6682, 0.4038], ["O", 0.362, 0.078, 0.9388], ["Y", 0.8146, 0.4562, 0.1784], ["O", 0.3738, 0.0475, 0.4139], ["O", 0.6233, 0.096, 0.8267], ["Y", 0.0347, 0.8022, 0.6223], ["Pr", 0.2479, 0.2926, 0.6399], ["Pr", 0.742, 0.7144, 0.732], ["Y", 0.0473, 0.3081, 0.9167], ["O", 0.9088, 0.412, 0.8455], ["Y", 0.516, 0.2065, 0.7223], ["O", 0.9509, 0.6645, 0.7394], ["O", 0.6606, 0.6369, 0.5632], ["O", 0.0491, 0.9519, 0.7285], ["O", 0.216, 0.0265, 0.2313], ["Y", 0.2961, 0.4867, 0.8722], ["Pr", 0.7686, 0.3025, 0.7834], ["O", 0.9982, 0.4345, 0.079], ["Y", 0.2256, 0.0328, 0.827], ["O", 0.1519, 0.5108, 0.3237], ["O", 0.4403, 0.8532, 0.2226], ["Y", 0.8818, 0.9353, 0.3951], ["Y", 0.2635, 0.1879, 0.3489], ["O", 0.9199, 0.182, 0.0189], ["O", 0.0977, 0.9945, 0.991], ["O", 0.3468, 0.331, 0.4368], ["O", 0.8409, 0.8221, 0.5691], ["Y", 0.4276, 0.7762, 0.8462], ["Y", 0.0023, 0.1274, 0.6347], ["O", 0.8581, 0.1131, 0.7752], ["O", 0.3669, 0.2769, 0.1962], ["Y", 0.0755, 0.682, 0.3651], ["Pr", 0.5503, 0.986, 0.3168], ["Y", 0.5471, 0.4952, 0.6699], ["O", 0.6645, 0.3672, 0.1241], ["O", 0.3126, 0.8788, 0.7463], ["Y", 0.3605, 0.9823, 0.1023], ["O", 0.1291, 0.4618, 0.8024], ["Pr", 0.7381, 0.1547, 0.1345], ["Y", 0.8017, 0.6758, 0.4364], ["O", 0.4448, 0.5962, 0.8124], ["Pr", 0.121, 0.8049, 0.0764], ["O", 0.1296, 0.1984, 0.4985], ["Pr", 0.6084, 0.5167, 0.9679], ["Pr", 0.5005, 0.3606, 0.2874], ["O", 0.2328, 0.319, 0.972], ["O", 0.8738, 0.073, 0.2621], ["Pr", 0.3894, 0.6787, 0.1316], ["O", 0.1127, 0.19, 0.7709], ["Pr", 0.7878, 0.771, 0.1433], ["Y", 0.9228, 0.9803, 0.907], ["Pr", 0.4495, 0.955, 0.6087], ["Pr", 0.4334, 0.2481, 0.004], ["Pr", 0.7409, 0.2255, 0.4657], ["O", 0.142, 0.4435, 0.5593], ["O", 0.5353, 0.0669, 0.1048], ["O", 0.0551, 0.8828, 0.4418], ["O", 0.5774, 0.3338, 0.8813], ["Pr", 0.0445, 0.1217, 0.1609], ["O", 0.9107, 0.317, 0.6071], ["O", 0.4464, 0.5434, 0.5302], ["Y", 0.6235, 0.9448, 0.9421], ["O", 0.9356, 0.7647, 0.272], ["O", 0.1893, 0.7039, 0.504], ["O", 0.6223, 0.1851, 0.3183], ["O", 0.3173, 0.831, 0.0072], ["Pr", 0.0197, 0.3694, 0.4187], ["O", 0.2154, 0.7482, 0.239], ["O", 0.6978, 0.5249, 0.7821], ["O", 0.3549, 0.1216, 0.6895], ["O", 0.8434, 0.3517, 0.3339], ["Y", 0.2851, 0.5263, 0.4567], ["O", 0.1751, 0.6137, 0.0054], ["O", 0.401, 0.4845, 0.041], ["Y", 0.9889, 0.486, 0.672], ["O", 0.727, 0.6036, 0.2869], ["O", 0.7883, 0.5937, 0.04], ["O", 0.4258, 0.5606, 0.294], ["O", 0.9485, 0.5768, 0.4867], ["O", 0.5754, 0.8624, 0.7456]]}, "run_times": ["r²SCAN and HSE06 on the channel's crystal in our DFT code (8 atoms): 44 s on 16 vCPUs (Intel Xeon).", "melt, quench and vibrations of the glass with PET-MAD, 6 runs (95 atoms): 1,879 to 1,915 s each on 4 vCPUs (AMD EPYC).", "r²SCAN relaxation of the glass in our DFT code, 6 runs (95 atoms): 164 to 748 s each on 16 vCPUs (AMD EPYC, Intel Xeon).", "levels of the glass in our DFT code, once with HSE06 and twice with dielectric-dependent PBE0, 6 runs (95 atoms): 259 to 414 s each on 16 vCPUs (AMD EPYC).", "melt and quench of the insulator on the channel with PET-MAD, 10 runs (219 atoms): 438 to 1,446 s each on 16 vCPUs (AMD EPYC, Intel Xeon).", "r²SCAN relaxation of the stack in our DFT code, 10 runs (219 atoms): 310 to 546 s each on 16 vCPUs (AMD EPYC, Intel Xeon)."]}